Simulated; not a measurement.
{"formula": "LiMo3O4(PO4)3", "space_group": "P-1", "property": "band gap", "method": {"name": "HSE06, without phonons or spin–orbit coupling", "program": "dft", "known_error": "In our one test on a magnet of a 4d or 5d metal HSE06's gap was about 2 eV wider than the measured one, and in 44 magnetic insulators of 3d metals it missed by 0.7 eV on average."}, "notes": ["The least direct gap is taken within one spin.", "An atomic sphere holds only a third to three quarters of a 4d or 5d ion's spin.", "Coordinates of k are in the reciprocal axes of the conventional cell.", "The remaining notes are on the crystal's structure and ground state.", "The gap in r²SCAN+U may be too narrow, but a U on Mo or W can also open a gap in a crystal that is really a metal.", "r²SCAN+U can choose the wrong magnetic order, or give one to a crystal that really has none.", "A U can give moments to a compound with one d electron that really has none, as it does the metal SrVO₃, and VO₂, whose ions really pair."], "caution": "Some of these results are doubtful; see the notes after them.", "values": {"band_gap_eV": 2.07, "gap_type": "between opposite spins", "valence_top_at": "zone-boundary point k = (0, 0.5, 0)", "conduction_bottom_at": "zone-boundary point k = (0.5, 0, 0.5)", "least_direct_gap_eV": 2.22, "least_direct_gap_at": "zone-boundary point k = (0.5, 0, 0)", "sizes_of_the_largest_moments_within_atomic_spheres_μB": {"Mo": 0.41}}, "structure": {"cell": {"a": 6.382, "b": 7.738, "c": 12.541, "alpha": 79.67, "beta": 77.46, "gamma": 81.34}, "sites": [["Li", "2i", 0.0844, 0.3423, 0.3224], ["Mo", "2i", 0.0923, 0.2597, 0.8376], ["Mo", "2i", 0.2949, 0.7899, 0.4702], ["Mo", "2i", 0.4627, 0.8068, 0.8463], ["P", "2i", 0.0587, 0.1539, 0.1112], ["P", "2i", 0.1901, 0.161, 0.5704], ["P", "2i", 0.446, 0.5131, 0.6871], ["O", "2i", 0.0264, 0.2453, 0.4956], ["O", "2i", 0.0682, 0.9558, 0.1107], ["O", "2i", 0.0968, 0.5671, 0.1721], ["O", "2i", 0.1133, 0.2145, 0.6845], ["O", "2i", 0.1245, 0.2512, 0.9945], ["O", "2i", 0.1661, 0.7676, 0.8328], ["O", "2i", 0.2141, 0.9593, 0.5851], ["O", "2i", 0.2168, 0.1881, 0.1816], ["O", "2i", 0.2676, 0.6005, 0.6245], ["O", "2i", 0.3034, 0.9574, 0.3656], ["O", "2i", 0.3525, 0.3893, 0.7909], ["O", "2i", 0.3628, 0.5845, 0.3843], ["O", "2i", 0.3748, 0.0293, 0.8437], ["O", "2i", 0.4003, 0.2356, 0.512], ["O", "2i", 0.4357, 0.7163, 0.9788], ["O", "2i", 0.449, 0.3457, 0.2727]], "relaxed_in": "r²SCAN+U (U = 2.7 eV on Mo)", "starting_structure": "a measured one from the Crystallography Open Database"}, "ground_state": {"method": "r²SCAN+U", "program": "dft", "energy_above_hull_meV_per_atom": 15, "band_gap_eV": 1.74, "magnetic_order": "ferrimagnetic"}, "notes_on_the_results": {"notes": ["The valence top is in the spin of the negative moments, and the conduction bottom in the other.", "HSE06 can hold up moments and open a false gap in a compound of a 4d or 5d metal that is really a metal, as many ruthenates and molybdates are.", "The remaining notes are on the crystal's structure and ground state.", "Its opposed Mo moments are equal, as in an antiferromagnet, and it counts as ferrimagnetic only because no symmetry relates their sites."]}, "run_times": {"this_property": ["HSE06 single point with band energies, 2 runs (46 atoms, 18 k-points, bands at 7 k-points, spin-polarised): 89 to 94 s each on 32 vCPUs (AMD EPYC).", "PBEsol+U single point, 2 runs (46 atoms, 6 k-points, spin-polarised): 21 s each on 4 vCPUs (AMD EPYC).", "PBEsol+U search for the lowest filling of the orbitals (46 atoms, 6 k-points, spin-polarised, light settings): 99 s on 4 vCPUs (AMD EPYC).", "Together these used 1.8 vCPU-hours."]}}